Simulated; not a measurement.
{"formula": "FePt2Cu", "space_group": "Pmmm", "property": "magnetocrystalline anisotropy and orbital moments", "method": {"name": "r²SCAN with spin–orbit coupling, in the projected form, by second variation, summed by tetrahedra", "program": "dft", "known_error": "On 20 ferromagnetic metals in our tests, given their measured structures and orders, it had the measured easy direction for 16 and the anisotropy constant within a factor of two for 10, but another order can reverse its sign. r²SCAN has no unique form for spins that can tilt. On 60 random magnets with small cells, in the DFT code but with smearing, older PAW data and coarser k-meshes, the spin–orbit part in its multicollinear form, which we trust less, differed from the projected form's by a median of 21%, and had the other sign for 6. In the projected form, second variation came within 10% of self-consistent runs for 56 of the 58 of those that had both."}, "notes": ["The anisotropy field is 2K/M, the magnetic hardness is √(K/μ₀M²), and the bound on the energy product is for a coercivity as large as that field.", "With so heavy an element, second variation can be a third off a self-consistent result.", "The anisotropy is for 0 K, and includes the dipolar energy. We haven't tested the orbital moments against measurements.", "The remaining notes are on the crystal's structure and ground state.", "r²SCAN puts the magnetic metals Cr, Fe and Co too low in energy beside many of their compounds, so one that has been made can seem unstable, most of all where that element is among its competing phases.", "r²SCAN can give a metal moments that are too large, or that the real one lacks, and can choose the wrong order."], "caution": "The crystal's structure or ground state is in some doubt; see the notes after the results.", "values": {"anisotropy_constant_MJ_per_m3": 2.42, "anisotropy_energy_meV_per_magnetic_atom": 0.83, "easy_axis": "b", "hard_axis": "a", "direction_is_clear_of_the_k_point_error": true, "anisotropy_field_T": 7.1, "magnetic_hardness_parameter": 2.03, "bound_on_the_energy_product_kJ_per_m3": 147, "spin_magnetisation_T": 0.86, "orbital_moments_μB": {"spins along b": {"Fe": 0.054, "Pt": 0.067, "Cu": -0.001}, "spins along c": {"Fe": 0.074, "Pt": 0.075, "Cu": -0.005}}}, "structure": {"cell": {"a": 2.77, "b": 3.555, "c": 5.562}, "sites": [["Fe", "1a", 0, 0, 0], ["Pt", "2t", 0.5, 0.5, 0.2511], ["Cu", "1c", 0, 0, 0.5]], "relaxed_in": "r²SCAN", "starting_structure": "a calculated one from the Alexandria database"}, "ground_state": {"method": "r²SCAN", "program": "dft", "energy_above_hull_meV_per_atom": 16, "magnetic_order": "ferromagnetic"}, "notes_on_the_results": {"notes": ["Spin–orbit coupling is added to the collinear state by second variation. In r²SCAN the spin moments within atomic spheres are Fe 3.43, Pt 0.33, Cu 0.06 μB. The magnetic atoms are taken to be those of Fe.", "The easiest direction is b. Spins along c cost 0.83 meV per magnetic atom more, and along a, the hardest, 1.73. The barrier between the first two is K = 2.42 MJ/m³, to within about 0.16 from the k-points and how they are summed.", "In meV per magnetic atom, the energy along c less that along b is made of +0.79 from spin–orbit coupling in second variation with smearing, −0.01 from removing the smearing and +0.05 from the dipolar fields between the atoms (without a sample's shape). Half the change in each element's spin–orbit energy is Fe −0.78, Pt +1.15, Cu +0.03. That splits what two elements cause together equally between them, and would add up to the first part if second order were exact. Here the shares add up to +0.41, which is far from it, so they are at best a rough guide to which element causes the anisotropy.", "Orbital moments are means over a site's atoms, projected on orthogonalised (Löwdin) atomic orbitals, in second variation, and positive where parallel to the atom's spin.", "The dipolar part is summed over the spin density of the run without spin–orbit coupling. It leaves out each atom's field on itself, taking an atom to be all the points that lie nearest to it.", "In its projected form, r²SCAN sees the spin density only along the direction that is being tested, so a tilt of the spins away from that direction has no exchange field.", "The finest k-mesh has 22,464 points. The directions' energies are summed on it by tetrahedra, which have no smearing but converge more slowly with the k-mesh. The density, the spin and orbital moments and the elements' shares have a Gaussian smearing of 0.1 eV. The PAW data and the cutoff, of 627 eV, are the defaults of the DFT code.", "The remaining notes are on the crystal's structure and ground state.", "The crystal lies 16 meV per atom above another structure of this formula, one from OQMD in space group I4/mmm."]}, "run_times": {"this_property": ["r²SCAN single point (4 atoms, 832 k-points, spin-polarised): 34 s on 4 vCPUs (Intel Xeon).", "NumPy and SciPy, dipolar sum over the spin density: 3 s on 4 vCPUs (Intel Xeon).", "r²SCAN single point with force-theorem magnetic anisotropy, continued from the converged state, 2 runs (4 atoms, 832 k-points, spin-polarised): 5.2 min (6,656-point k-mesh for the non-self-consistent bands) and 8.4 min (22,464-point k-mesh for the non-self-consistent bands) on 4 vCPUs (Intel Xeon).", "Together these used 57 vCPU-minutes."]}}